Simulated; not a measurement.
{"formula": "Zr3NbZn4", "space_group": "P4/mmm", "property": "Bader charges", "method": {"name": "r²SCAN, with Bader's analysis of the density", "program": "our DFT code", "known_error": "In our tests on over 100 crystals, our DFT code's and VASP's mean charges of an element differed by 0.01 e in the median, and by about 0.3 e at most, in perchlorates, where our DFT code's match a calculation with all the electrons."}, "notes": ["Sites are numbered by element in the order of the structure's list, and are given only where an element's atoms differ by 0.05 e or more.", "A Bader charge is not an oxidation state: in a salt it's usually smaller, and in an alloy it also counts how the atoms share the space.", "Our own script averages the atoms' charges, and gives any maximum of the density on a bond between two like atoms of a non-metal or metalloid to those atoms.", "Electrons between the atoms, as in an electride, count as an atom's unless the density has a maximum there."], "caution": "The crystal's structure or ground state is in some doubt; see the notes after the results.", "values": {"mean_charges_e": {"Zr": 1.14, "Nb": 0.52, "Zn": -0.98}, "charges_of_unlike_sites_e": {"Zn1": -1.11, "Zn2": -0.85}, "mean_basin_volumes_Å3": {"Zr": 16.6, "Nb": 17.4, "Zn": 18.7}}, "structure": {"cell": {"a": 3.37, "c": 12.511}, "sites": [["Zr", "1a", 0, 0, 0], ["Zr", "2g", 0, 0, 0.2601], ["Nb", "1b", 0, 0, 0.5], ["Zn", "2h", 0.5, 0.5, 0.1305], ["Zn", "2h", 0.5, 0.5, 0.3875]], "relaxed_in": "r²SCAN", "starting_structure": "a calculated one from the Alexandria database"}, "ground_state": {"method": "r²SCAN", "program": "our DFT code", "energy_above_hull_meV_per_atom": 87, "magnetic_order": "antiferromagnetic"}, "notes_on_the_results": {"notes": ["The remaining notes are on the crystal's structure and ground state.", "Only some starts reach its moments, and DFT often gives such a metal moments that the real one lacks, so this one's may not be real."]}, "run_times": {"this_property": ["Our DFT code, r²SCAN single point with Bader charges (32 atoms, 256 k-points, spin-polarised): 2.1 min on 16 vCPUs (AMD EPYC)."]}}